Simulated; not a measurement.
{"formula": "AgZnVO4", "space_group": "I-4", "property": "point defect", "of": {"defect": "Sr on Ag's site"}, "method": {"name": "HSE06 supercell at one k-point, with the atoms held where r²SCAN left them after a search in PBEsol, and corrected for its size", "program": "VASP 6.6.1, with our DFT code for the band gap and the permittivities, and pydefect 0.10.1 for the correction"}, "notes": ["Charges from +1 to −1 were calculated, in a supercell of 56 atoms whose images lie 10.2 Å apart. There, at one mean-value k-point, away from Γ, VASP relaxed eleven defect structures with PBEsol, and then, with r²SCAN, the best at each charge that the defect held. A relaxation stops, often at its first step in the second functional, once it is predicted to gain under 4 meV more in the first or 8 meV in the second, and that gain is counted. One that runs out of steps may have up to 50 meV left. The size correction (after Kumagai and Oba) uses a static permittivity of 7.2 to 9.7 by axis.", "Only the nearest neighbours are listed, so longer bonds may be left out.", "In such a compound of V, HSE06's gap may be too wide as well as too narrow, and the levels' depths err with it.", "The remaining notes are on the crystal's structure and ground state.", "r²SCAN puts Cu's and Ag's filled d levels too high, so such a compound's gap is typically 0.8 to 1.5 eV too narrow, and can close."], "caution": "Some of these results are doubtful; see the notes after them.", "values": {"host_band_gap_eV": 3.77, "stable_charges": [1, 0], "further_charges_may_be_stable": true, "transition_levels": [{"charges": "+1/0", "above_valence_band_eV": 2.77, "below_conduction_band_eV": 0.99}]}, "structure": {"cell": {"a": 5.113, "c": 8.162}, "sites": [["Ag", "2a", 0, 0, 0], ["Zn", "2b", 0, 0, 0.5], ["V", "2c", 0, 0.5, 0.25], ["O", "8g", 0.1582, 0.2746, 0.3704]], "relaxed_in": "r²SCAN", "starting_structure": "a calculated one from the Alexandria database"}, "ground_state": {"method": "r²SCAN", "program": "our DFT code", "energy_above_hull_meV_per_atom": 19, "magnetic_order": "none"}, "notes_on_the_results": {"notes": ["VASP then ran HSE06 on two of the defect's structures and on the perfect cell, with the atoms held. Those are the states that were stable in r²SCAN or might become so, and the hybrid hasn't tested any other charge. The valence-band top is the perfect cell's highest level, moved by r²SCAN's step from its k-point to the true top, and the gap of 3.8 eV is HSE06's by our DFT code.", "As the Fermi level rises through the gap, the defect's charge goes from +1 to 0. (+1/0) lies 2.77 eV above the valence-band top and 0.99 eV below the conduction-band bottom. No negative state was found to be stable in the gap (but no starting structure put a second electron into the first one's distortion).", "Counting from the valence-band top, the study from r²SCAN's energies, in the same gap, has (+1/0) at 2.92 eV. That study's energy at a charge of 0 isn't plain r²SCAN's, whose self-interaction tends to spread a carrier. The trapped electron's energy is taken from its orbital, as calculated in the same structure without that carrier.", "At a charge of +1, it has 6 O at 2.44 to 2.85 Å, where Ag had 4 O at 2.35 Å, and lies 0.3 Å off the site. At a charge of 0, with one unpaired electron and 88% of the atoms' spin on one V, it has 6 O at 2.35 to 2.83 Å, where Ag had 4 O at 2.35 Å, and lies 0.5 Å off the site.", "At a charge of 0, HSE06 leaves a force of 0.9 eV/Å, net of any in the perfect cell, on an atom, so that state might gain up to some tenths of an eV by relaxing. With self-interaction taken out, the study in r²SCAN traps an electron 0.85 eV from the conduction-band bottom, at a charge of 0. Methods can differ by half an eV or more on such a carrier, even on one structure.", "At a charge of −1 the extra electrons spread widely from each of the search's usual starting structures that settled in PBEsol, whose conduction band lies too low. So four distorted starting structures were relaxed again at a k-point where that band lies 0.24 eV higher. None gave a settled structure with those electrons localised in the gap. A DX centre isn't ruled out."], "on_the_method": {"known_error": "Twenty donors' levels were 0.13 eV from measured ones on average, but the eight deeper than 0.1 eV were 0.3 off and the worst 1.2."}}, "run_times": {"this_property": ["Our DFT code, r²SCAN single point (7 atoms, 5×5×5 k-mesh): 8 s on 4 vCPUs (Intel Xeon).", "Our DFT code, HSE06 single point with band energies (7 atoms, 5×5×5 k-mesh, bands at 3 k-points): 27 s on 16 vCPUs (AMD EPYC).", "Our DFT code, r²SCAN single point with band energies (7 atoms, 6×6×6 k-mesh, bands at 4 k-points): 11 s on 4 vCPUs (Intel Xeon).", "Our DFT code, r²SCAN DFPT Γ-point phonons, permittivity and Born charges with their ground state (7 atoms, 128 k-points, further k-points of its own for the field's response): 17 s on 16 vCPUs (AMD EPYC).", "pydefect, finite-size charge corrections, 20 runs: 2 to 4 s each on 4 vCPUs, summing to 52 s.", "Its runs, timed or not, include those on the perfect crystal, and the semilocal search for the defect's structures."]}}